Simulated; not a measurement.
{"defect": "interstitial O", "place": "1.2 Å from the electrode's outer plane at interface 1", "stack": "amorphous SiO₂ between Ru(0001) electrodes with 1.1 more O per nm²", "series": ["Interstitial O, in a stack of amorphous SiO₂ between Ru(0001) electrodes with 1.1 more O per nm², by its depth"], "model": "The clean cell has 185 atoms and an area of 95 Å², with sides of 9.8 and 9.8 Å. It repeats the electrode and the oxide with no vacuum, so it's a shorted capacitor with two interfaces, whose outer planes of metal are 21.1 Å apart. The electrode is 5 atomic planes of hcp Ru(0001). It has r²SCAN's lattice. The oxide has 1 O atom beyond its formula for each interface. The learned potential PET-MAD melted the oxide and cooled it over 19 ps to its bulk's density, with springs that kept the electrode whole, the silica fully bonded and the layers from mixing. r²SCAN took the lowest of 2 such stacks, tried 14 local disturbances on it (none of the last round lowered it by over 0.06 eV), and relaxed its atoms and period. A later switch of two bonds lowered it by 0.7 eV, and is included. It is one model, and a real interface has many structures. A barrier comes from a straight line through the oxide's inner potentials, extended towards the metal, though in a glass they can bend. ", "method": "Plane-wave PAW DFT, with waves that fade out about a cutoff of 510 eV and end at 561, a shifted 2×2×1 k-mesh and 0.2 eV of Gaussian smearing, extrapolated to none. The meta-GGA r²SCAN and the screened hybrid HSE06 each relaxed all the atoms, and the meta-GGA LAK is a single point on r²SCAN's structures. Each functional's last run had a search for lower electronic states, and a free spin unless a note says otherwise. A hybrid gives the oxide the widest gap of these, and is the least suited to the metal. The learned potential PET-MAD relaxed 55 starts at this site. r²SCAN relaxed 6 of the resulting forms, and then the lowest with its ions moved as for a higher and a lower charge. HSE06 began from r²SCAN's lowest, from any near rival of another charge, and with those moves if a level lay near the Fermi level. Before r²SCAN's lowest form was chosen, another learned potential relaxed 64 distortions of the best so far, which gave no new form to try. The lattice is the clean stack's. Every formation energy includes r²SCAN's step to a 4×4×1 mesh, which is −0.11 eV. The oxide's band edges are its bulk's in the same functional, lined up by the potential at its inner atoms. A glass's lie in the tails of its bands. The cell is neutral, so any charge on the defect comes from the electrodes, whose Fermi level sets it. Every value is for this cell's 10.5 × 10¹³ defects per cm², with no correction to a lone defect. Inside the oxide that density favours smaller charges, lowers a positive defect's levels and raises a negative one's. No value has vibrations or temperature.", "known_errors": "Against 10 measured barriers for electrons, in stacks with stoichiometric interfaces, HSE06 was 1.34 eV off on average (42% of their size), mostly too low. That failed our check, as it did no better between like cases than predicting no change. Against 8 measured barriers for electrons, in stacks with oxidised interfaces, HSE06 was 0.80 eV off on average (25% of their size), mostly too low. That failed our check, as it did no better between like cases than predicting no change. A defect's shift of the barrier had the measured sign in 9 of 9 cases in HSE06, as a median over sites, though 7 of those medians were under 0.1 eV. No formation energy or size of a shift was checked. Where this model's barriers differ from a real gate's, a defect inside the oxide can take another charge there, and its energy differs by about its charge times that. In r²SCAN, doubling the cell's area (at one k-point) lowered the formation energies of charged defects inside the oxide by 0.07 to 0.21 eV in HfO₂ (four cases, averaging 3.5% of their mean size) and by 0.4 to 0.5 eV in SiO₂ (three, 23%). It moved two in amorphous Al₂O₃ by −0.1 and +0.7 eV, the second of which had rebuilt the small cell's glass, and two at an interface by up to 0.06 eV. A harder search, from other random starts, agreed within 0.02 eV in 22 of 23 sampled cases, and lowered one O vacancy in a glass by 1.4 eV (23%). Both used only PET-MAD. Further starts from another learned potential lowered 5 of 50 cases by over 0.1 eV, by a median of 0.4 eV (19%) and up to 4.8, and the method says whether this case had those. No search annealed, so a lower form can still be missed, above all in a glass.", "notes": ["It's only metastable here: a relaxation in which the atom left this region gave a lower formation energy, of about −2.88 eV in HSE06 and about −3.24 eV in r²SCAN.", "With a free spin HSE06 makes a false magnet of this electrode (0.32 μB on its average atom), so its values here have no spin.", "Only places within 3 to 4 Å of one void were tried, and in a glass a search from 1 Å away has ended half an eV apart."], "conventions": "A formation energy exchanges atoms with O₂ molecules. Edges and peaks count from the Fermi level, and the near atoms' places from the defect, with z rising through the oxide from interface 1 to 2. The barrier runs from the Fermi level to the oxide's conduction edge, and HSE06's is for its own relaxed stack. The bands' shift fades towards a far electrode because the two are shorted. The barrier's shift follows that of the bands back to the nearer interface, and a positive one raises the electrode's effective work function. A peak is one in the density of Kohn–Sham states on the oxide's atoms near the defect, between −5 and +2.8 eV, and isn't a charge transition level. An orbital of both spins that lay wholly on those atoms would count as two states.", "formation_energy_eV": {"HSE06": -2.48, "LAK": -2.85, "r²SCAN": -3.02}, "electron_barrier_of_the_clean_interface_eV": {"HSE06": 3.32, "LAK": 2.76, "r²SCAN": 3.07}, "shift_of_that_barrier_eV": {"HSE06": 0.15, "LAK": 0.04, "r²SCAN": 0.04}, "agreement_of_the_functionals": {"formation_energy": "the same sign in all, with a spread of 0.54 eV, or 19% of its mean size", "shift_of_the_barrier": "the same sign in all, with a spread of 0.11 eV, or 143% of its mean size"}, "relaxed_structure": {"HSE06": {"bonds_angstrom": {"O186": {"Ru69": 2.01, "Ru72": 2.01, "Ru73": 2.02}}, "largest_move_of_a_host_atom_angstrom": {"within 5 Å": 0.13, "beyond": 0.08}, "near_atoms_angstrom": {"O186": [0.0, 0.0, 0.0], "Ru69": [1.4, -0.42, -1.38], "Ru72": [-0.35, 1.41, -1.39], "Ru73": [-1.07, -1.03, -1.37], "O165": [-0.49, -3.09, 0.29], "Ru68": [2.29, 2.15, -1.4], "Ru70": [0.68, -3.09, -1.41], "Ru61": [-3.1, 0.84, -1.4], "Ru59": [-1.53, 0.41, -3.42], "Ru55": [1.13, 1.06, -3.43], "Ru56": [0.37, -1.55, -3.43], "O181": [0.19, 4.05, 0.6], "Ru71": [0.34, 4.04, -1.37], "Ru74": [-1.8, -3.69, -1.38], "Ru75": [-2.3, 3.45, -1.39], "Ru65": [4.14, 0.18, -1.39], "Ru66": [3.42, -2.39, -1.39]}}, "r²SCAN": {"bonds_angstrom": {"O186": {"Ru61": 1.98, "Ru72": 1.98, "Ru73": 2.01}}, "largest_move_of_a_host_atom_angstrom": {"within 5 Å": 0.12, "beyond": 0.03}}}, "other_minima_without_the_electronic_search": {"r²SCAN": [{"eV_higher": 0.33, "bonded_to": "three Ru"}, {"eV_higher": 3.58, "bonded_to": "one O and one Si"}, {"eV_higher": 3.63, "bonded_to": "one Ru"}]}, "electrons": {"HSE06": {"oxide_edges_nearest_the_defect_in_the_clean_stack_eV": {"valence": -4.15, "conduction": 3.32}, "those_edges_as_the_layer_of_defects_shifts_them_eV": {"valence": -4.04, "conduction": 3.44}, "peaks_that_it_adds_in_that_gap": "none found", "bader_electrons_gained_by_the_electrode": -0.87, "bader_charges": {"O186": -0.89, "Ru69": 0.24, "Ru72": 0.27, "Ru73": 0.3}, "their_changes_from_the_clean_stack": {"Ru69": 0.28, "Ru72": 0.29, "Ru73": 0.24}, "shift_of_the_oxide's_bands_eV_by_distance_from_that_interface": {"5 Å": 0.11, "8 Å": 0.09, "11 Å": 0.06, "14 Å": 0.03, "17 Å": 0.01}}, "LAK": {"oxide_edges_nearest_the_defect_in_the_clean_stack_eV": {"valence": -3.46, "conduction": 2.76}, "those_edges_as_the_layer_of_defects_shifts_them_eV": {"valence": -3.43, "conduction": 2.79}, "peaks_that_it_adds_in_that_gap": [{"eV": 1.71, "state": "empty", "states_on_the_near_atoms": 0.4, "mostly_on": ["O186"]}], "bader_electrons_gained_by_the_electrode": -0.95, "bader_charges": {"O186": -0.95, "Ru61": 0.24, "Ru72": 0.28, "Ru73": 0.35}, "their_changes_from_the_clean_stack": {"Ru61": 0.3, "Ru72": 0.3, "Ru73": 0.29}, "spin_on_the_near_atoms_muB": 0.0, "shift_of_the_oxide's_bands_eV_by_distance_from_that_interface": {"5 Å": 0.03, "8 Å": 0.03, "11 Å": 0.02, "14 Å": 0.01, "17 Å": 0.01}}, "r²SCAN": {"oxide_edges_nearest_the_defect_in_the_clean_stack_eV": {"valence": -3.29, "conduction": 3.07}, "those_edges_as_the_layer_of_defects_shifts_them_eV": {"valence": -3.27, "conduction": 3.09}, "peaks_that_it_adds_in_that_gap": [{"eV": 1.71, "state": "empty", "states_on_the_near_atoms": 0.4, "mostly_on": ["O186"]}], "bader_electrons_gained_by_the_electrode": -0.9, "bader_charges": {"O186": -0.91, "Ru61": 0.24, "Ru72": 0.28, "Ru73": 0.36}, "their_changes_from_the_clean_stack": {"Ru61": 0.3, "Ru72": 0.3, "Ru73": 0.28}, "spin_on_the_near_atoms_muB": 0.0, "shift_of_the_oxide's_bands_eV_by_distance_from_that_interface": {"5 Å": 0.03, "8 Å": 0.02, "11 Å": 0.02, "14 Å": 0.01, "17 Å": 0.01}}}, "run_times": ["search of the defect's forms with the learned potential PET-MAD, 2 runs (186 atoms): 315 to 470 s each on 16 vCPUs (AMD EPYC).", "relaxation with r²SCAN, 9 runs (185 to 186 atoms): 163 to 1,790 s each on 16 vCPUs (AMD EPYC, AMD EPYC 9755, Intel Xeon, Intel Xeon 6975P-C, Intel Xeon Platinum 8488C).", "single point with r²SCAN, 4 runs (185 to 186 atoms): 195 to 1,285 s each on 16 vCPUs (AMD EPYC, Intel Xeon 6975P-C).", "relaxations with a learned potential, and not DFT (186 atoms): 8 s on one shared H100.", "single point with r²SCAN (186 atoms): 12 s on one H100.", "single point with HSE06, 2 runs (185 atoms): 45 to 1,002 s each on one H200.", "single point with HSE06, 2 runs (185 to 186 atoms): 45 to 47 s each on one H100.", "relaxation with HSE06, 3 runs (185 to 186 atoms): 22 to 31 s each on one H100.", "single point with LAK (185 atoms): 747 s on 16 vCPUs (AMD EPYC).", "single point with LAK, 2 runs (186 atoms): 46 to 55 s each on one H100."]}